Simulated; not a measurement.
{"formula": "NaInTe2", "space_group": "I4/mcm", "property": "relaxed structure and ground state", "method": {"name": "AM05", "program": "VASP 6.6.1", "in_general": "The crystal is relaxed with density functional theory in VASP, a plane-wave PAW code, using AM05, a GGA functional, with spin. DFT starts from a learned potential's guess (PET-MAD or PET-OMat) where that lies near the starting structure, and from the starting structure too where the guess goes far. A few collinear magnetic orders are tried wherever a moment survives, and the relaxation keeps the starting symmetry unless such an order lowers it. All this is at 0 K, for perfectly ordered crystals, without zero-point energy, spin–orbit coupling, a Hubbard U or long-range dispersion forces. VASP gives the energies, forces and stresses, and our own optimiser moves the atoms and the cell, with the stress corrected for the finite cutoff.", "caveats": ["Spin–orbit coupling, which is left out, may narrow this gap. In our tests on 257 tellurides, pooled over methods from PBE and r²SCAN to hybrids and G₀W₀, it took 0.2 eV off the gap in the median, and up to 0.6."]}, "values": {"volume_Å3_per_atom": 30.9, "density_g_per_cm3": 5.28, "formation_energy_eV_per_atom": -0.558, "band_gap_eV": 0.62, "least_direct_gap_eV": 0.78, "magnetic_order": "none"}, "structure": {"cell": {"a": 8.309, "c": 7.16}, "sites": [["Na", "4a", 0, 0, 0.25], ["In", "4b", 0, 0.5, 0.25], ["Te", "8h", 0.1856, 0.6856, 0]], "relaxed_in": "AM05", "starting_structure": "a measured one from the Crystallography Open Database", "before_relaxation": {"space_group": "I4/mcm", "cell": {"a": 8.33, "c": 7.27}, "sites": [["Na", "4a", 0, 0, 0.25], ["In", "4b", 0, 0.5, 0.25], ["Te", "8h", 0.18, 0.68, 0]]}}, "measured": ["Measured at an unlisted temperature: a = 8.330 Å and c = 7.270 Å (Zeitschrift für Naturforschung B 27, 1308, 1972; COD 7222839). The relaxed volume is 2.0% smaller. In the measured cell, the relaxed fractional coordinates put every atom within 0.07 Å of its measured place."], "notes_on_the_results": {"notes": ["Relaxed NaInTe₂: space group I4/mcm, 8 atoms in the primitive cell, 30.90 Å³ per atom, 5.28 g/cm³", "Neighbours: Na has 8 Te at 3.52 Å. In has 4 Te at 2.82 Å [InTe₄ tetrahedron, angles 101 to 114°]. Te has 2 In at 2.82 Å (79° apart) and 4 Na at 3.52 Å. The shortest Na–Na distance is 3.58 Å and In–In 3.58 Å.", "Formation energy: −0.558 eV per atom, from bcc Na (space group Im-3m), tetragonal In (space group I4/mmm) and trigonal Te (space group P3_121).", "Magnetism: no moments survive from a start with parallel spins.", "Band gap (AM05): 0.62 eV, indirect, from a point near k = (0.2, 0.2, 0) to the zone-boundary point k = (1, 0, 0). The least direct gap is 0.78 eV, at the zone-boundary point k = (1, 0, 0). Spin–orbit coupling, which is left out, may narrow this gap. In our tests on 257 tellurides, pooled over methods from PBE and r²SCAN to hybrids and G₀W₀, it took 0.2 eV off the gap in the median, and up to 0.6. Here k is in the reciprocal axes of the conventional cell."]}, "run_times": {"this_calculation": ["VASP, AM05 single point (8 atoms, 3×3×3 k-mesh, spin-polarised, light settings): 21 s on 16 vCPUs (AMD EPYC).", "The learned potential PET-OMat, finite-difference Hessian to precondition DFT's relaxation, 2 runs (8 atoms): 7 to 8 s each on 4 vCPUs (Intel Xeon).", "VASP, AM05 relaxation, 2 runs (8 atoms): 51 s (3×3×3 k-mesh, 4 steps) and 2.4 min (5×5×5 k-mesh, 3 steps) on 16 vCPUs.", "VASP, AM05 single point with band energies (8 atoms, 5×5×5 k-mesh, bands at 84 k-points): 1.8 min on 16 vCPUs (AMD EPYC).", "Together these used 87 vCPU-minutes."]}}